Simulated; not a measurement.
{"subject": "Segregation of Sn to the coincidence interface of Cu(111) with Mo(110)", "series": ["Guests at the coincidence interface of Cu(111) with Mo(110), in which the guest changes", "Sn at the interfaces of Cu (fcc), in which the other material or the faces that meet changes"], "method": "Plane-wave PAW r²SCAN, at a cutoff of 450 eV, with no spin–orbit coupling, zero-point energy or entropy. The periodic cell has 184 sites and one guest for every 1.11 nm² of the interface, 8.8 Å from its images. Its size is fixed, and its second interface, whose atoms are held, is 12.6 Å away across the Cu. The learned potential PET-MAD proposed forms at the interface from 27 starts. r²SCAN relaxed 7 of those forms, mostly the likeliest to be lowest. The perfect crystal, in a cell of 108 sites, was searched likewise. The starts had the guest both on sites and in holes, and an atom that it replaces goes to the perfect crystal. A guest beside a vacancy wasn't tried, and a large one may lie lower there. Nor was it tried on the sites of the Mo or inside that, where it may lie lower. Relaxations ran to 0.015 eV/Å, looser than the program's default, on 3 k-points with a Gaussian smearing of 0.25 eV. Each energy is a single point on 24 k-points, at a smearing of 0.15 eV, with a search for lower electronic states, extrapolated to no smearing. In those the program solves a few k-points and interpolates to the rest, which isn't its default, and the search's trials take a coarser mesh. The other cells' meshes are about as dense. The other methods are such single points on r²SCAN's lowest structures, scaled to their own volume of Cu: PBEsol (360 eV, lengths × 0.9964) and RPBE (360 eV, lengths × 1.0269). Neighbours are an element's atoms up to 1.25 times as far as its nearest. A segregation energy is a form's energy less that of the guest's lowest form in the perfect crystal, so a negative one means that the interface binds it. Whether the guest would dissolve or precipitate isn't tested.", "known_errors": "In our tests on 6 cases at interfaces, twice the area moved the lowest segregation energy by 0.04 eV on average (8% of the mean size, and at most 0.11 eV), and the change in the work of separation by 0.07 eV on average (8% of the mean size, and at most 0.18 eV). Harder searches on other potentials found a form over 0.05 eV lower, in the bulk or at the interface, in none of 20 random cases, and on the faces in 4 of 20. None of those tests had a compound wire or SiO2. ", "lab_check": "Too few measurements could be compared to pass or fail our segregation energies at interfaces. Against the only one, a loosely measured enthalpy at Al's interface with Al₂O₃, r²SCAN bound the guest too weakly, by 57% of the measured size.", "clean_interface": {"method": "r²SCAN", "surface_cells_of_wire_and_partner": [10, 8], "angle_between_their_shortest_lattice_vectors_deg": 5.3, "wire_strain_percent": 0, "partner_principal_strains_percent": [0.3, -1.7], "wire_thickness_A": 12.6, "partner_thickness_A": 9.0, "wire_atoms_in_a_full_layer": 20, "wire_atoms_added_at_the_interface": 0, "wires_outer_layers": [{"atoms": 20, "spacing_from_the_partners_first_layer_A": 2.26}], "pairs_across_the_interface": {"Cu-Mo": {"shortest_A": 2.63, "within_3.43_A": {"pairs_per_nm2": 54.2, "mean_A": 2.83}}}, "work_of_separation_J_m2": 3.59, "work_of_parting_one_layer_within_the_wire_J_m2": 3.09, "found_by": "learned potentials' searches over translations and the number of the wire's atoms, with the lowest forms relaxed in r²SCAN. The orientation and termination were chosen, and the interface was kept sharp."}, "in_the_perfect_crystal": [{"form": "in place of Cu", "r²SCAN": {"site_without_the_guest": {"neighbours": "12 Cu at a mean 2.53 Å", "Voronoi_volume_A3": 11.4}, "guest_to_neighbours_A": {"Cu": [2.62, 2.62, 2.62, 2.62, 2.62, 2.62, 2.62, 2.62, 2.62, 2.62, 2.62, 2.62]}, "guest_Voronoi_volume_A3": 12.7, "largest_move_of_the_host_A": 0.09, "guest_Bader_charge_e": 0.35}}], "at_the_interface": [{"form": "in place of Cu, 1.1 Å from the plane", "such_places_per_nm2": 1.81, "r²SCAN": {"site_without_the_guest": {"neighbours": "9 Cu at a mean 2.55 Å and 3 Mo at a mean 2.76 Å", "Voronoi_volume_A3": 12.5}, "guest_to_neighbours_A": {"Cu": [2.58, 2.58, 2.59, 2.59, 2.64, 2.64, 2.68, 2.68, 2.75], "Mo": [2.76, 2.9, 2.9]}, "guest_Voronoi_volume_A3": 13.7, "largest_move_of_the_host_A": 0.13, "guest_Bader_charge_e": 0.17, "segregation_energy_eV": -0.4}}, {"form": "in place of Cu, 1.1 Å from the plane (the roomiest site)", "such_places_per_nm2": 1.81, "r²SCAN": {"site_without_the_guest": {"neighbours": "9 Cu at a mean 2.55 Å and 3 Mo at a mean 2.77 Å", "Voronoi_volume_A3": 12.5}, "guest_to_neighbours_A": {"Cu": [2.58, 2.59, 2.59, 2.65, 2.66, 2.67, 2.67, 2.69, 2.69], "Mo": [2.77, 2.9, 2.91]}, "guest_Voronoi_volume_A3": 13.9, "largest_move_of_the_host_A": 0.18, "guest_Bader_charge_e": 0.17, "segregation_energy_eV": -0.38}}, {"form": "in place of Cu, 1.1 Å from the plane", "such_places_per_nm2": 3.61, "r²SCAN": {"site_without_the_guest": {"neighbours": "9 Cu at a mean 2.54 Å and 3 Mo at a mean 2.79 Å", "Voronoi_volume_A3": 12.4}, "guest_to_neighbours_A": {"Cu": [2.55, 2.58, 2.6, 2.62, 2.63, 2.64, 2.65, 2.71, 2.74], "Mo": [2.75, 2.83, 3.0]}, "guest_Voronoi_volume_A3": 13.7, "largest_move_of_the_host_A": 0.25, "guest_Bader_charge_e": 0.17, "segregation_energy_eV": -0.36}}, {"form": "in place of Cu, 1.1 Å from the plane", "such_places_per_nm2": 3.61, "r²SCAN": {"site_without_the_guest": {"neighbours": "9 Cu at a mean 2.54 Å and 3 Mo at a mean 2.81 Å", "Voronoi_volume_A3": 12.4}, "guest_to_neighbours_A": {"Cu": [2.55, 2.58, 2.62, 2.63, 2.64, 2.67, 2.68, 2.69, 2.69], "Mo": [2.77, 2.84, 3.01]}, "guest_Voronoi_volume_A3": 13.8, "largest_move_of_the_host_A": 0.28, "guest_Bader_charge_e": 0.18, "segregation_energy_eV": -0.34}}, {"form": "in place of Cu, 1.2 Å from the plane", "such_places_per_nm2": 3.61, "r²SCAN": {"site_without_the_guest": {"neighbours": "9 Cu at a mean 2.53 Å and 2 Mo at a mean 2.66 Å", "Voronoi_volume_A3": 12.2}, "guest_to_neighbours_A": {"Cu": [2.51, 2.58, 2.58, 2.59, 2.62, 2.64, 2.66, 2.7, 2.72], "Mo": [2.74, 2.79, 3.21]}, "guest_Voronoi_volume_A3": 13.6, "largest_move_of_the_host_A": 0.28, "guest_Bader_charge_e": 0.19, "segregation_energy_eV": -0.25}}, {"form": "in place of Cu, 1.2 Å from the plane", "such_places_per_nm2": 3.61, "r²SCAN": {"site_without_the_guest": {"neighbours": "9 Cu at a mean 2.52 Å and 2 Mo at a mean 2.67 Å", "Voronoi_volume_A3": 12.2}, "guest_to_neighbours_A": {"Cu": [2.52, 2.59, 2.59, 2.61, 2.63, 2.66, 2.66, 2.66, 2.71], "Mo": [2.76, 2.78, 3.23]}, "guest_Voronoi_volume_A3": 13.7, "largest_move_of_the_host_A": 0.3, "guest_Bader_charge_e": 0.19, "segregation_energy_eV": -0.24}}, {"form": "in place of Cu, 3.2 Å from the plane (the tightest site)", "such_places_per_nm2": 3.61, "r²SCAN": {"site_without_the_guest": {"neighbours": "12 Cu at a mean 2.53 Å", "Voronoi_volume_A3": 11.4}, "guest_to_neighbours_A": {"Cu": [2.58, 2.59, 2.59, 2.59, 2.6, 2.62, 2.62, 2.63, 2.64, 2.64, 2.65, 2.7]}, "guest_Voronoi_volume_A3": 12.7, "largest_move_of_the_host_A": 0.17, "guest_Bader_charge_e": 0.34, "segregation_energy_eV": 0.02}}], "lowest_form": {"segregation_energy_eV": {"r²SCAN": -0.4, "PBEsol": -0.36, "RPBE": -0.47}, "agreement": "The methods agree on the sign. In r²SCAN, PBEsol and RPBE the interface binds the guest. They span 0.11 eV, or 23% of the largest."}, "cohesion": {"method": "The cell is parted between its two materials by 13 Å of vacuum, with a dipole correction, and relaxed. The change in the work of separation is the guest's energy on the faces less that in its lowest form at the interface (Rice and Wang's measure), so a positive one strengthens it and a negative one embrittles it. This is ideal brittle parting, with no plasticity, and it matters only as far as the guest gathers there. r²SCAN relaxed 2 of the potential's forms on the faces. The two materials stay joined at the cell's second interface.", "lab_check": "This sort missed its lab check, of the sign of a guest's effect on adhesion. With the guest in the lowest form that counted on either face, r²SCAN (in some cases r²SCAN+rVV10) had the right sign in 12 of 13 cases where it lowers a measured adhesion, and in 6 of 11 where it raises one (3 of 11 before we found values on oxides' faces unsound, and stopped counting them). With the guest kept on the wire's face those were 9 of 13 and 9 of 11. Most of the measurements are loose, and a bare face can be far more reactive than a real one.", "doubts": ["Some of these results are doubtful; see the notes after them."], "with_the_guest_on_the_face_of_the_wire": {"form": "in place of Cu, 0.6 Å beyond the outermost plane of the face of Cu", "r²SCAN": {"site_without_the_guest": {"neighbours": "9 Cu at a mean 2.52 Å"}, "guest_off_that_site_A": 0.61, "guest_to_neighbours_A": {"Cu": [2.64, 2.64, 2.65, 2.65, 2.65, 2.65, 2.99, 3.0, 3.0]}, "largest_move_of_the_host_A": 0.06, "guest_Bader_charge_e": 0.22, "change_in_work_function_eV": -0.07, "segregation_energy_eV": -1.52}, "change_in_work_of_separation_eV_per_guest": {"r²SCAN": -1.12, "PBEsol": -1.08, "RPBE": -0.73}, "at_this_coverage": {"r²SCAN": {"J_m2": -0.16, "percent_of_the_clean_work": -4.5}}, "agreement": "The methods agree on the sign. In r²SCAN, PBEsol and RPBE it lowers the work of this parting, which isn't the easiest. They span 0.39 eV, or 35% of the largest."}, "with_the_guest_on_the_face_of_the_other_material": {"form": "added, 2.2 Å beyond the outermost plane of the face of Mo", "r²SCAN": {"guest_to_neighbours_A": {"Mo": [2.75, 2.75, 3.04, 3.05]}, "largest_move_of_the_host_A": 0.08, "guest_Bader_charge_e": -0.14, "change_in_work_function_eV": 0.03, "segregation_energy_eV": -1.62}, "change_in_work_of_separation_eV_per_guest": {"r²SCAN": -1.22, "PBEsol": -1.12, "RPBE": -1.03}, "at_this_coverage": {"r²SCAN": {"J_m2": -0.18, "percent_of_the_clean_work": -4.9}}, "agreement": "The methods agree on the sign. In r²SCAN, PBEsol and RPBE it lowers the work of separation of the interface. They span 0.19 eV, or 16% of the largest."}, "notes_on_the_results": {"doubts": ["The clean Cu parts more easily within itself, so this isn't where the joint would break, and its own atoms may also gain by staying on the other face."]}}, "structure": {"about": "The lowest form at the interface, relaxed in r²SCAN, in Å, from the guest outwards. The interface is normal to z.", "cell": [[0.0, 8.758, 0.0], [-12.641, 0.0, 0.0], [0.0, 0.836, 21.565]], "atoms": "Sn 0.00 0.00 0.00; Cu 1.35 2.20 0.04; Cu -1.35 2.20 0.04; Cu 1.32 0.47 -2.18; Cu -1.33 0.47 -2.18; Cu 2.63 -0.22 -0.07; Cu -2.63 -0.21 -0.07; Cu -1.33 -2.33 -0.01; Cu 1.32 -2.33 -0.01; Cu 0.00 -1.75 -2.13; Mo 0.00 -1.51 2.31; Mo -1.61 0.75 2.29; Mo 1.61 0.75 2.29; Cu 0.00 2.65 -2.07; Mo 0.00 2.92 2.27; Cu 2.56 -1.77 -2.14; Cu -2.56 -1.77 -2.14; Mo -3.16 -1.42 2.23; Mo 3.16 -1.42 2.23; Cu 2.56 2.63 -2.13; Cu 3.82 1.84 -0.10; Cu -2.56 2.63 -2.13; Cu -3.83 1.84 -0.10; Cu 0.00 1.15 -4.18; Cu 0.00 4.34 0.04; Cu 3.83 0.38 -2.17; Cu -3.84 0.38 -2.17; Cu 1.26 -1.05 -4.18; Cu -1.27 -1.05 -4.18; Mo 0.00 0.75 4.48; Mo -1.58 -3.65 2.25; Mo 1.58 -3.65 2.25; Cu 3.82 -2.53 -0.09; Cu -3.83 -2.53 -0.09; Cu 1.27 -3.93 -2.09; Cu -1.28 -3.93 -2.09; Mo -3.17 2.97 2.21; Mo 3.17 2.97 2.22; Cu 2.59 4.21 -0.06; Cu -2.59 4.21 -0.06; Mo 1.58 -1.44 4.47; Mo -1.59 -1.44 4.47; Cu 2.54 1.13 -4.21; Cu -2.55 1.13 -4.21; Cu 5.08 -0.48 -0.06; Cu -5.08 -0.47 -0.06; Cu 0.00 -3.25 -4.16; Mo -4.73 0.82 2.21; Mo 4.74 0.82 2.21; Cu 1.26 3.32 -4.15; Cu -1.27 3.32 -4.15; Mo 3.16 0.78 4.45; Mo -3.17 0.78 4.45; Mo 1.58 2.95 4.47; Mo -1.59 2.95 4.47; Mo 0.00 -3.64 4.48; Cu 3.80 -1.08 -4.22; Cu -3.80 -1.08 -4.22; Cu 5.08 -1.84 -2.16; Cu -5.08 -1.84 -2.16; Cu 2.53 -3.26 -4.18; Cu -2.53 -3.26 -4.18; Cu 3.83 -4.00 -2.16; Cu -3.83 -4.00 -2.16; Cu 5.08 2.54 -2.16; Cu -5.08 2.54 -2.17; Cu -0.01 -0.32 -6.24; Mo -4.74 -3.56 2.22; Mo 4.74 -3.56 2.22; Cu 5.06 3.90 -0.05; Cu -5.07 3.91 -0.06; Cu 6.32 1.67 -0.03; Mo 3.16 -3.60 4.45; Mo -3.16 -3.60 4.45; Cu 3.80 3.30 -4.22; Cu -3.81 3.30 -4.22; Cu 1.25 1.87 -6.24; Cu -1.26 1.87 -6.24; Mo 4.74 -1.39 4.44; Mo -4.74 -1.39 4.44; Cu 6.32 0.34 -2.16; Cu 5.06 1.10 -4.24; Cu -5.07 1.10 -4.24; Cu 2.51 -0.34 -6.25; Cu -2.53 -0.34 -6.25; Mo -6.32 -1.36 2.22; Cu 1.25 -2.52 -6.23; Cu -1.26 -2.52 -6.23; Mo 0.00 -1.44 6.70; Cu 6.32 -2.72 -0.03; Mo 1.58 0.76 6.70; Mo -1.59 0.76 6.70; Mo 4.74 2.99 4.44; Mo -4.74 2.99 4.44; Mo 0.00 2.94 6.71; Mo -6.32 3.02 2.22; Cu 5.06 -3.28 -4.23; Cu -5.07 -3.28 -4.23; Cu -0.01 4.05 -6.22; Mo 3.16 -1.40 6.69; Mo -3.17 -1.40 6.69; Cu 3.78 1.83 -6.28; Cu -3.80 1.83 -6.28; Cu 6.32 -1.09 -4.24; Cu 3.78 -2.55 -6.27; Cu -3.79 -2.55 -6.27; Mo 6.32 0.81 4.43; Mo 1.58 -3.62 6.70; Mo -1.59 -3.62 6.70; Cu 6.32 -4.04 -2.15; Cu 2.51 4.04 -6.24; Cu -2.52 4.04 -6.24; Mo 3.16 2.98 6.69; Mo -3.16 2.98 6.69; Cu 5.05 -0.38 -6.29; Cu -5.06 -0.38 -6.30; Mo 4.74 0.81 6.68; Mo -4.74 0.81 6.68; Cu 6.32 3.29 -4.24; Cu 1.24 0.43 -8.30; Cu -1.26 0.43 -8.30; Cu -0.01 -1.75 -8.31; Mo 6.32 -3.57 4.44; Cu -0.01 2.63 -8.31; Cu 2.49 -1.80 -8.30; Cu -2.51 -1.80 -8.30; Mo 4.74 -3.57 6.68; Mo -0.01 0.73 8.90; Mo -4.74 -3.57 6.68; Cu 5.05 4.00 -6.30; Cu -5.06 4.00 -6.30; Cu 2.49 2.58 -8.30; Cu -2.51 2.58 -8.30; Cu 6.31 1.81 -6.31; Cu 3.77 0.34 -8.32; Cu -3.78 0.34 -8.32; Mo 1.57 -1.44 8.92; Mo -1.59 -1.44 8.92; Cu 1.24 -3.95 -8.29; Cu -1.25 -3.95 -8.30; Cu 6.31 -2.57 -6.30; Mo 6.32 -1.37 6.67; Mo 3.15 0.79 8.92; Mo -3.17 0.79 8.92; Mo 1.57 2.94 8.92; Mo -1.59 2.94 8.92; Mo -0.01 -3.65 8.90; Mo 6.32 3.01 6.68; Cu 5.04 -1.90 -8.35; Cu -5.06 -1.90 -8.35; Cu 3.76 -4.04 -8.32; Cu -3.78 -4.04 -8.32; Cu 5.04 2.48 -8.35; Cu -5.06 2.48 -8.35; Mo 3.15 -3.58 8.92; Mo -3.17 -3.58 8.92; Mo 4.73 -1.35 8.89; Mo -4.75 -1.35 8.89; Cu 6.31 0.28 -8.37; Cu -0.01 1.30 -10.42; Cu 1.27 -0.94 -10.39; Cu -1.28 -0.94 -10.39; Mo 4.73 3.03 8.89; Mo -4.75 3.03 8.89; Cu 2.52 1.13 -10.35; Cu -2.54 1.13 -10.35; Cu -0.01 -3.08 -10.42; Mo 6.31 0.85 8.88; Cu 1.27 3.44 -10.39; Cu -1.28 3.44 -10.39; Cu 3.77 -1.22 -10.37; Cu -3.79 -1.22 -10.37; Cu 2.52 -3.25 -10.35; Cu -2.54 -3.25 -10.35; Cu 6.31 -4.10 -8.37; Mo 6.31 -3.53 8.88; Cu 3.77 3.16 -10.37; Cu -3.79 3.16 -10.37; Cu 5.03 0.84 -10.44; Cu -5.05 0.84 -10.44; Cu 5.03 -3.54 -10.44; Cu -5.05 -3.54 -10.44; Cu 6.31 -1.41 -10.47; Cu 6.31 2.97 -10.47"}, "run_times": ["relaxations with the learned potential PET-MAD, which propose the guest's sites, 3 runs (108 to 184 atoms): 125 to 317 s each on 16 vCPUs (AMD EPYC, Intel Xeon).", "r²SCAN relaxation, 4 runs (108 to 109 atoms): 87 to 368 s each on 8 vCPUs (AMD EPYC).", "r²SCAN single point, with a search for lower electronic states, in the DFT code, 9 runs (108 to 184 atoms): 354 to 2,653 s each on 16 vCPUs (AMD EPYC, AMD EPYC 9755, Intel Xeon 6975P-C).", "r²SCAN single point, with a search for lower electronic states, in the DFT code (108 atoms): 37 s on one H200.", "PBEsol stresses of the perfect crystal, for its lattice, in the DFT code (1 atoms): 4 s on 16 vCPUs (AMD EPYC).", "PBEsol single point, with a search for lower electronic states, in the DFT code, 2 runs (108 atoms): 315 to 319 s each on 8 vCPUs (AMD EPYC).", "RPBE stresses of the perfect crystal, for its lattice, in the DFT code (1 atoms): 5 s on 16 vCPUs (AMD EPYC).", "RPBE single point, with a search for lower electronic states, in the DFT code, 2 runs (108 atoms): 418 to 466 s each on 8 vCPUs (AMD EPYC).", "r²SCAN relaxation, 8 runs (184 atoms): 227 to 811 s each on 16 vCPUs (AMD EPYC, Intel Xeon).", "r²SCAN relaxation, 5 runs (184 to 185 atoms): 14 to 21 s each on one H100.", "PBEsol single point, with a search for lower electronic states, in the DFT code, 5 runs (184 to 185 atoms): 25 to 38 s each on one H100.", "RPBE single point, with a search for lower electronic states, in the DFT code, 5 runs (184 to 185 atoms): 27 to 42 s each on one H100.", "r²SCAN single point, with a search for lower electronic states, in the DFT code, 3 runs (184 to 185 atoms): 76 to 91 s each on one H100."]}